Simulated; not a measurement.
{"formula": "Gd2Mn2O5S2", "space_group": "I4/mmm", "property": "magnetic ordering temperature, exchange couplings and magnons", "method": {"name": "r²SCAN linear response, with a classical Monte Carlo", "program": "The DFT code and UppASD 6.0.2", "known_error": "For each of ten metals of 3d elements in our tests, it gave too high an ordering temperature, by a factor of up to two, and for SrFeO₃ by four."}, "notes": ["These values belong to the calculated collinear order, which may well not be the real one, and another order would have others.", "The spins are turned slightly, with all the electrons free to relax, and the energy is mapped on E = −Σ J e·e over pairs of unit vectors, so a positive J favours parallel spins.", "The response is on a k-mesh of 507 points, with 232 empty bands and a smearing of 0.1 eV.", "The model leaves out anisotropy, which can hold a collinear order against a small gain.", "The Curie–Weiss temperature is much rougher than an ordering temperature, and can have the wrong sign where couplings compete.", "A coupling's neighbours are the number of such pairs that an atom of its first site has, on average.", "The remaining notes are on the crystal's structure and ground state.", "Without a U, r²SCAN can turn an insulating oxide or halide with moments into a metal.", "r²SCAN can give a metal moments that are too large, or that the real one lacks, and can choose the wrong order."], "caution": "Some of these results are doubtful; see the notes after them.", "values": {"neel_temperature_K": null, "mean_field_temperature_K": null, "curie_weiss_temperature_K": -65, "model_keeps_the_order": false, "magnon_bandwidth_meV": null, "mean_spins_with_what_they_induce_μB": {"Gd": 6.99, "Mn": 2.75}, "chief_couplings": [{"pair": "Gd–Mn", "distance_Å": 3.23, "neighbours": 4, "spins": "parallel", "J_meV": 0.35}, {"pair": "Mn–Mn", "distance_Å": 3.43, "neighbours": 1, "spins": "opposed", "J_meV": -137.0}, {"pair": "Mn–Mn", "distance_Å": 3.78, "neighbours": 4, "spins": "parallel", "J_meV": 9.0}, {"pair": "Mn–Mn", "distance_Å": 5.11, "neighbours": 4, "spins": "opposed", "J_meV": -2.1}, {"pair": "Gd–Gd", "distance_Å": 3.78, "neighbours": 4, "spins": "parallel", "J_meV": -0.6}, {"pair": "Gd–Gd", "distance_Å": 4.81, "neighbours": 4, "spins": "parallel", "J_meV": 0.33}]}, "structure": {"cell": {"a": 3.783, "c": 22.128}, "sites": [["Gd", "4e", 0, 0, 0.3403], ["Mn", "4e", 0, 0, 0.0776], ["O", "2a", 0, 0, 0], ["O", "8g", 0, 0.5, 0.0941], ["S", "4e", 0, 0, 0.2002]], "relaxed_in": "r²SCAN", "starting_structure": "a calculated one from the Alexandria database"}, "ground_state": {"method": "r²SCAN", "program": "dft", "energy_above_hull_meV_per_atom": 211, "magnetic_order": "antiferromagnetic", "kind_of_order_is_decided_in_this_method": false}, "notes_on_the_results": {"notes": ["An oxide or a halide without a gap is often a false metal, whose couplings can be far from the real crystal's.", "In this calculation it is a metal.", "All of one atom's couplings add up to: Gd −2.40, Mn +178 meV. In such a sum each counts as positive where it favours this order. The model fades them out between 7 and 14 Å, and each sum is of the faded ones, though the chief couplings are given whole. In the model, parallel spins lie 73 meV per spin above this order, with the structure held.", "Cooled in UppASD, the model ends in a spiral or canted state, 1.2 meV per spin below this order. That gain is 2.7% of the cooled state's energy. In that state the Gd–Gd pairs at 3.78 Å that are parallel in this order have a mean cosine of +0.06, and the Gd–Gd pairs at 5.35 Å that are parallel in this order have a mean cosine of −0.87.", "In a classical Monte Carlo (UppASD) the cooled state orders at 92 K, against 687 K in mean field. Since that state isn't the collinear order that was calculated, neither of its temperatures is given as a value.", "The remaining notes are on the crystal's structure and ground state.", "The magnetic order is undecided, since the lowest states are too close to rank with confidence."]}, "run_times": {"this_property": ["r²SCAN single point (22 atoms, 50 k-points, spin-polarised, light settings): 14 s on 4 vCPUs (AMD EPYC).", "r²SCAN single point with exchange couplings (22 atoms, 507 k-points, spin-polarised): 49 min on 32 vCPUs (AMD EPYC).", "UppASD, classical Heisenberg Monte Carlo temperature scan with the model's ground state (8 spins and 1,176 couplings per cell, supercells of some thousands of spins): 61 s on 16 vCPUs (Intel Xeon).", "Together these used 26 vCPU-hours."]}}